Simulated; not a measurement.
{"fragment": "Ni(CH2CHCH)", "formula": "NiC3H4", "face": "NiAl(110)", "about": "Part of a network of reactions for the thermal atomic layer deposition of NiAl on itself. The slab was cut from the crystal at rev-vdW-DF2's lattice (a = 2.881 Å), and is 6.2 Å thick, with its lowest 50% of atoms held and Al and Ni outermost. In rev-vdW-DF2 it had the lowest surface energy of 8 endings of 5 low-index faces that aren't polar, each in its smallest cell, at chemical potentials midway between those of the film's equilibria with its two neighbouring solids. In rev-vdW-DF2's tests of this slab with Cl, CO and an adatom, a finer k-mesh than the energies' moved an energy of adsorption by up to 0.02 eV (1.2%), a wider cell (where the site was the same) by 0.01 eV (1.1%), and more held layers by 0.04 eV (2.9%), where the percentages are of those energies' mean size.", "method": "Plane-wave PAW DFT. rev-vdW-DF2 made the structures and vibrations, from starts that learned potentials proposed, and r²SCAN+rVV10, optB88-vdW and RPBE are single points on those structures. optB88-vdW is close kin to rev-vdW-DF2, so their agreement shows little, and RPBE has no dispersion, so it binds large fragments too weakly. A star marks what is adsorbed. Each fragment is alone in its cell on a clean face, where a film that grows is crowded and rough. Energies are electronic, with no zero-point energy unless they say so. The slab is Al32Ni32, with its lowest 32 atoms held, in a cell of 0.94 nm² by 22.5 Å, with a dipole correction. Its k-mesh is 2×2 shifted for structures and 3×3 for energies, which are extrapolated from a Gaussian smearing of 0.2 eV. Each energy had a search for lower electronic states. rev-vdW-DF2's also tested for a magnet, and the other methods have spin only where it found one. Free molecules and solids were relaxed in rev-vdW-DF2 too, in cells and meshes of their own, and each method has one cutoff for them and the slab. Atoms count as bonded within 1.22 times the sum of their covalent radii plus 0.1 Å, and hollows of different stacking aren't told apart. Wavenumbers are with the slab held still, so by the reduced mass the stretch of a bond to one of its atoms is too low, by up to about half where that atom is much the lighter.", "search": "The learned potential PET-MAD relaxed 112 starts, which were made by docking it at random sites. It then tried 64 changes to the lowest. Another learned potential relaxed 144 more starts. DFT relaxed 5 of the proposed structures.", "known_errors": ["Against 9 binding energies of H, O and small molecules on Ru, Rh and Ir, derived from measurements, the mean absolute error was 0.33 eV (29% of the mean size) in rev-vdW-DF2, 0.49 (43%) in r²SCAN+rVV10, 0.33 (29%) in optB88-vdW and 0.29 (25%) in RPBE. In rev-vdW-DF2, all of them were too strong. RPBE's error is mostly that of NH₃ and two alkanes, which it binds too weakly or not at all. In rev-vdW-DF2, 7 differences between them of over 0.2 eV (0.61 on average) were 25% off, and 100% had the right sign. So rev-vdW-DF2 missed our pass mark (0.2 eV and 25%, with differences under 50% off and 85% right in sign). Trends between faces are barely tested. No measured case had a halogen, a precursor or a large ligand, or was on Mo or a compound.", "In all 26 whole reactions that were checked against tabulated enthalpies (of metal halides, carbonyls and RuO₄), all four methods put the way from the gaseous precursor to the film too far uphill, by a mean 1.6 to 1.9 eV a molecule (47% to 57% of the mean size). Their spread doesn't show this error, and how it's shared among the steps is unknown.", "A random 75 early fragments were searched again, about three times as hard and from another seed. In rev-vdW-DF2 that found a state over 0.1 eV lower (3% of a mean formation energy) in 6 of them, by at most 0.8 eV. The larger ones among them had had about 50 to 65 starts on PET-MAD, where later ones have 112."], "formation_energy_eV": {"reaction": "Ni(solid) + 3 CH4(g) → Ni(CH2CHCH)* + 4 H2(g)", "rev-vdW-DF2": 3.85, "r²SCAN+rVV10": 4.22, "optB88-vdW": 3.83, "RPBE": 4.84, "range": "1.01 eV, 24% of their mean size (0.39 eV without RPBE)", "signs": "agree"}, "in_rev-vdW-DF2": {"bonded": "Ni to 2 Al and 2 Ni; C to 1 Al and 2 Ni", "bonds_to_the_slab_Å": {"Ni1–Ni(s)": [2.33, 2.38], "Ni1–Al(s)": [2.37, 2.6], "C2–Al(s)": [1.98], "C2–Ni(s)": [2.04, 2.25]}, "own_bonds_Å": {"C2–H3": 1.14, "Ni1–C4": 2.12, "C2–C4": 1.46, "C4–H5": 1.1, "Ni1–C6": 1.99, "C4–C6": 1.42, "C6–H7": 1.09, "C6–H8": 1.09}, "bader_charge_e": -1.33, "bader_charges_e": {"Ni1": -0.34, "C2": -0.85, "H3": -0.01, "C4": -0.07, "H5": 0.03, "C6": -0.15, "H7": 0.03, "H8": 0.03}, "work_function_eV": {"clean": 4.89, "with_it": 4.41}, "d_band_centre_of_the_bonded_atoms_when_clean_eV": -1.53, "largest_move_of_a_slab_atom_Å": 0.36, "wavenumbers_cm-1": "82 127 145 164 196 298 351 410 428 510 663 711 843 892 940 1055 1181 1216 1354 1440 2568 2980 2995 3076", "poses_and_their_eV_above_it_on_the_structures_mesh": [["Ni to 2 Al and 2 Ni; C to 1 Al and 2 Ni", 0.0], ["Ni to 2 Al and 2 Ni; C to 1 Al and 1 Ni", 0.11], ["Ni to 2 Al and 2 Ni; C to 1 Ni; C to 1 Al", 0.15], ["Ni to 2 Al and 1 Ni; C to 1 Ni", 0.25]], "structure_Å": "Ni1 0.00 0.00 1.47; C2 1.25 2.65 1.41; H3 2.19 3.21 1.71; C4 0.98 1.63 2.42; H5 1.85 1.23 2.95; C6 -0.30 1.31 2.94; H7 -1.15 1.96 2.74; H8 -0.36 0.74 3.88; Al(s) -1.52 1.03 -0.02; Al(s) 1.77 -1.25 0.03; Ni(s) 1.28 1.26 -0.09; Ni(s) -0.76 -1.48 -0.16; Al(s) 0.02 3.54 0.13; Ni(s) 2.74 3.40 -0.11"}, "run_times": ["a search for a fragment's poses with the learned potential PET-MAD (72 atoms): 443 s on 16 vCPUs (AMD EPYC).", "relaxations with a learned potential, and not DFT (72 atoms): 18 s on one shared H100.", "rev-vdW-DF2 relaxation of a slab, 6 runs (64 to 72 atoms): 23 to 142 s each on 16 vCPUs (AMD EPYC).", "rev-vdW-DF2 single point on a slab, with a search for lower electronic states, 3 runs (64 to 72 atoms): 11 to 209 s each on 16 vCPUs (AMD EPYC).", "r²SCAN+rVV10 single point on a slab, with a search for lower electronic states, 2 runs (64 to 72 atoms): 71 to 110 s each on 16 vCPUs (AMD EPYC).", "optB88-vdW single point on a slab, with a search for lower electronic states, 2 runs (64 to 72 atoms): 18 to 44 s each on 16 vCPUs (AMD EPYC).", "RPBE single point on a slab, with a search for lower electronic states, 2 runs (64 to 72 atoms): 17 to 37 s each on 16 vCPUs (AMD EPYC).", "rev-vdW-DF2 force constants of an adsorbate by finite differences in the DFT code, 2 runs (72 atoms): 263 to 290 s each on 16 vCPUs (AMD EPYC)."]}